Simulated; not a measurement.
{"formula": "CaZrCl6", "space_group": "C2/m", "property": "orbital make-up of the electronic states", "method": {"name": "r²SCAN+rVV10, with Löwdin's projections of the states", "program": "our DFT code", "known_error": "In our tests on 61 crystals, our DFT code and VASP agreed within 0.05 eV on a centre and 1 point on a share nine times in ten, but another choice of orbitals often changes a share by 10 to 60% of itself, and typically moves a centre by 0.1 eV, or by 0.3 for an early metal's d and 0.7 for a metal's p."}, "notes": ["Our DFT code projects the states on free atoms' orbitals, made orthogonal by Löwdin's method, and our own script averages over energy, so counts and shares are approximate.", "A shell's centre is the mean energy of the middle 80% of its filled states, over all its element's atoms, and its marks are the means around their 10% and 90% points. Its count includes its share of the bonds, so a formally empty shell has one too.", "Energies are from the valence-band top, and states are counted down to −17 eV. A shell may have gaps between its marks, so its centre is a mean and needn't be a level. Weight in a distant band can pull a mark far out, and the centre too.", "The shares of the highest filled and the lowest empty state are means over any states that are degenerate with them. Those within 0.3 eV can differ, since a flatter band nearby can outweigh that state.", "The rest of the states lies in shells that aren't named, such as most elements' outer s, or in no orbital, as between the atoms. Most metals' empty p shells aren't projected on, so their neighbours' counts and shares take in part of that weight.", "The empty d shell of Ca is projected on for the shares, and not for the counts.", "The d shell of Ca is wide enough to take in part of the neighbours' states, so its weight in the filled states can be too high.", "The remaining notes are on the crystal's structure and ground state.", "The gap of a halide in r²SCAN+rVV10 is typically 25 to 35% too narrow, by our tests."], "caution": "The crystal's structure or ground state is in some doubt; see the notes after the results.", "structure": {"cell": {"a": 6.51, "b": 10.834, "c": 6.433, "beta": 106.38}, "sites": [["Ca", "2a", 0, 0, 0], ["Zr", "2d", 0, 0.5, 0.5], ["Cl", "4i", 0.2519, 0, 0.7264], ["Cl", "8j", 0.2204, 0.3399, 0.7363]], "relaxed_in": "r²SCAN+rVV10", "starting_structure": "a calculated one from the Alexandria database"}, "values": {"filled_shells": {"Zr 4d": {"electrons_per_atom": 2.4, "centre_eV": null, "lower_mark_eV": null, "upper_mark_eV": -1.6}, "Cl 3p": {"electrons_per_atom": 5.5, "centre_eV": -1.41, "lower_mark_eV": -2.7, "upper_mark_eV": -0.3}}, "shares_within_0.3_eV_of_the_valence_band_top_percent": {"Cl 3p": 99, "Ca 3d": 1}, "shares_within_0.3_eV_of_the_conduction_band_bottom_percent": {"Zr 4d": 76, "Cl 3p": 14, "Ca 3d": 4, "the rest": 5}, "shares_of_the_highest_filled_state_percent": {"Cl 3p": 100}, "shares_of_the_lowest_empty_state_percent": {"Zr 4d": 75, "Cl 3p": 11, "Ca 3d": 6, "the rest": 8}}, "ground_state": {"method": "r²SCAN+rVV10", "program": "our DFT code", "energy_above_hull_meV_per_atom": 15, "magnetic_order": "none"}, "notes_on_the_results": {"notes": ["Part of Zr 4d lies far down, among the s bands, which pull its lower mark down to −11.8 eV, and can pull its centre too, which comes out at −3.15 eV, so neither is given as a value.", "The remaining notes are on the crystal's structure and ground state.", "Another structure of this formula, one from Alexandria in space group R-3, lies 10 meV per atom below the crystal."]}, "run_times": {"this_property": ["Our DFT code, r²SCAN+rVV10 single point with density of states, 2 runs (8 atoms, 100 k-points, 900-point k-mesh for the density of states): 23 to 24 s each on 16 vCPUs (Intel Xeon).", "Of these, the runs added for the analysis of the shells (methods run: r²SCAN+rVV10) used 6.4 vCPU-minutes.", "Of these, the runs added for the analysis of the band edges (methods run: r²SCAN+rVV10) used 6.1 vCPU-minutes.", "A calculation may also rest on runs that weren't added for it."]}}